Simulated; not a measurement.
{"formula": "W4Rh5Cu", "space_group": "Pmmm", "property": "Bader charges", "method": {"name": "r²SCAN, with Bader's analysis of the density", "program": "our DFT code", "known_error": "In our tests on over 100 crystals, our DFT code's and VASP's mean charges of an element differed by 0.01 e in the median, and by about 0.3 e at most, in perchlorates, where our DFT code's match a calculation with all the electrons."}, "notes": ["Sites are numbered by element in the order of the structure's list, and are given only where an element's atoms differ by 0.05 e or more.", "A Bader charge is not an oxidation state: in a salt it's usually smaller, and in an alloy it also counts how the atoms share the space.", "Our own script averages the atoms' charges, and gives any maximum of the density on a bond between two like atoms of a non-metal or metalloid to those atoms.", "Electrons between the atoms, as in an electride, count as an atom's unless the density has a maximum there.", "The values leave out spin–orbit coupling."], "structure": {"cell": {"a": 2.737, "b": 3.835, "c": 13.615}, "sites": [["W", "2q", 0, 0, 0.1011], ["W", "2q", 0, 0, 0.3056], ["Rh", "1f", 0.5, 0.5, 0], ["Rh", "2t", 0.5, 0.5, 0.2002], ["Rh", "2t", 0.5, 0.5, 0.4025], ["Cu", "1c", 0, 0, 0.5]], "relaxed_in": "r²SCAN", "starting_structure": "a calculated one from the Alexandria database"}, "values": {"mean_charges_e": {"W": 0.75, "Rh": -0.61, "Cu": 0.07}, "charges_of_unlike_sites_e": {"W1": 0.71, "W2": 0.79, "Rh1": -0.71, "Rh2": -0.68, "Rh3": -0.5}, "mean_basin_volumes_Å3": {"W": 13.8, "Rh": 15.2, "Cu": 11.3}}, "ground_state": {"method": "r²SCAN", "program": "our DFT code", "energy_above_hull_meV_per_atom": 72, "magnetic_order": "none"}, "run_times": {"this_property": ["Our DFT code, r²SCAN single point with Bader charges (10 atoms, 630 k-points): 44 s on 4 vCPUs (AMD EPYC)."]}}